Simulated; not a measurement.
{"formula": "Na2MnSi2O6", "space_group": "Pnnm", "property": "orbital make-up of the electronic states", "method": {"name": "r²SCAN+U (U = 1.7 eV on Mn), with Löwdin's projections of the states", "program": "our DFT code", "known_error": "In our tests on eleven compounds of Cr to Ni, VASP's U, which acts on other orbitals than our DFT code's, gave the d states 1 to 9 points more of the valence edge, in one made the lowest empty state another band's, and moved the d states' centre up by up to 0.4 eV and the anion's p down by up to 0.6 in the five where those were compared, while another choice of orbitals often changes a share by 10 to 60% of itself."}, "notes": ["Our DFT code projects the states on free atoms' orbitals, made orthogonal by Löwdin's method, and our own script averages over energy, so counts and shares are approximate.", "A shell's centre is the mean energy of the middle 80% of its filled states, over all its element's atoms, and its marks are the means around their 10% and 90% points. Its count includes its share of the bonds, so a formally empty shell has one too.", "What a shell has below the lowest energy that is counted, as in the 2s bands of N, O and F, is left out, so its count can be short.", "Energies are from the valence-band top, and states are counted down to −12 eV. A shell may have gaps between its marks, so its centre is a mean and needn't be a level. Weight in a distant band can pull a mark far out, and the centre too.", "The U lowers the filled states of the shell that it acts on and raises the empty ones, so these figures depend on its size.", "The shares of the highest filled and the lowest empty state are means over any states that are degenerate with them. Those within 0.3 eV can differ, since a flatter band nearby can outweigh that state.", "The remaining notes are on the crystal's structure and ground state.", "In our tests on oxides of divalent Mn or Ni, the gap in r²SCAN with a U was mostly too narrow, by up to 1.8 eV.", "r²SCAN+U can choose the wrong magnetic order, or give one to a crystal that really has none."], "caution": "Some of these results are doubtful; see the notes after them.", "values": {"filled_shells": {"Mn 3d": {"electrons_per_atom": 5.2, "centre_eV": -3.0, "lower_mark_eV": -5.4, "upper_mark_eV": -1.1}, "Si 3p": {"electrons_per_atom": 0.9, "centre_eV": -6.33, "lower_mark_eV": -9.4, "upper_mark_eV": -3.4}, "O 2p": {"electrons_per_atom": 5.2, "centre_eV": -4.48, "lower_mark_eV": -7.9, "upper_mark_eV": -2.5}}, "shares_within_0.3_eV_of_the_valence_band_top_percent": {"Mn 3d": 61, "O 2p": 32, "Si 3p": 1, "the rest": 6}, "shares_within_0.3_eV_of_the_conduction_band_bottom_percent": {"O 2p": 3, "Si 3p": 2, "Mn 3d": 1, "the rest": 94}, "shares_of_the_highest_filled_state_percent": {"Mn 3d": 60, "O 2p": 34, "Si 3p": 1, "the rest": 5}, "shares_of_the_lowest_empty_state_percent": {"Si 3p": 2, "Mn 3d": 1, "the rest": 97}}, "structure": {"cell": {"a": 7.364, "b": 10.315, "c": 10.298}, "sites": [["Na", "2a", 0, 0, 0], ["Na", "2c", 0, 0.5, 0], ["Na", "8h", 0.0217, 0.2376, 0.2647], ["Mn", "2b", 0, 0, 0.5], ["Mn", "4g", 0.2336, 0.7356, 0], ["Si", "4g", 0.2471, 0.218, 0], ["Si", "8h", 0.2197, 0.5044, 0.2722], ["O", "4f", 0, 0.5, 0.2562], ["O", "4g", 0.0577, 0.2949, 0], ["O", "4g", 0.4423, 0.2872, 0], ["O", "8h", 0.2047, 0.0578, 0.3641], ["O", "8h", 0.2131, 0.8692, 0.1663], ["O", "8h", 0.232, 0.1214, 0.126]], "relaxed_in": "r²SCAN+U (U = 1.7 eV on Mn)", "starting_structure": "a calculated one from the Materials Project"}, "ground_state": {"method": "r²SCAN+U", "program": "our DFT code", "energy_above_hull_meV_per_atom": 14, "magnetic_order": "antiferromagnetic"}, "notes_on_the_results": {"notes": ["The rest of the states lies in shells that aren't named, such as most elements' outer s, or in no orbital, as between the atoms. At the conduction-band bottom it is so large that the named shells are a poor description. Most metals' empty p shells aren't projected on, so their neighbours' counts and shares take in part of that weight."]}, "run_times": {"this_property": ["Our DFT code, r²SCAN+U single point with density of states (66 atoms, 36 k-points, 288-point k-mesh for the density of states, spin-polarised): 17 min on 16 vCPUs (Intel Xeon)."]}}